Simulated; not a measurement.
{"formula": "La5Mg4Zn4", "space_group": "I4/m", "property": "plasma frequency and Fermi velocity", "method": {"name": "r²SCAN", "program": "The DFT code and BoltzTraP2 26.3.1", "known_error": "In our tests on 28 metals, its plasma frequencies missed the measured ones by 13% in the median and were mostly too high, most of all in the magnets Fe and FeSn, at 1.7 and 2.6 times the measured."}, "notes": ["BoltzTraP2 interpolated the bands from 644 irreducible k-points. The sums over the Fermi surface are at 300 K, without spin–orbit coupling. The plasma frequency is Drude's, unscreened. All electrons are taken to have one mean free path λ, which isn't calculated. Correlations that make electrons heavier are left out."], "structure": {"cell": {"a": 12.092, "c": 4.688}, "sites": [["La", "2a", 0, 0, 0], ["La", "8h", 0.2893, 0.3628, 0], ["Mg", "8h", 0.1033, 0.5744, 0], ["Zn", "8h", 0.0531, 0.2585, 0]], "relaxed_in": "r²SCAN", "starting_structure": "a calculated one from the Alexandria database"}, "values": {"plasma_frequency_eV": 2.23, "rms_fermi_velocity_1e5_m_per_s": 2.59, "resistivity_times_mean_free_path_1e-16_ohm_m2": 28.5, "lowest_plasma_frequency_eV": 2.15, "highest_plasma_frequency_eV": 2.38, "resistivity_times_mean_free_path_along_best_axis_1e-16_ohm_m2": 25.9, "resistivity_times_mean_free_path_along_worst_axis_1e-16_ohm_m2": 30.0}, "ground_state": {"method": "r²SCAN", "program": "dft", "energy_above_hull_meV_per_atom": 40, "magnetic_order": "none"}, "notes_on_the_results": {"notes": ["The plasma frequency is 2.15 eV in the ab plane and 2.38 along c, with a root mean square of 2.23. On their own k-mesh, these sums have 0.75 states per eV and atom at the Fermi level.", "The resistivity times λ is 30.0 × 10⁻¹⁶ Ω m² in the ab plane and 25.9 along c, with a harmonic mean of 28.5."]}, "run_times": {"this_property": ["r²SCAN single point with band energies, 7 runs (13 atoms, 160 k-points): from 13 s (bands at 50 k-points) to 47 s (bands at 644 k-points) on 16 vCPUs (AMD EPYC), summing to 3.3 min.", "BoltzTraP2, band interpolation and Boltzmann transport, 4 runs (13 atoms, 10 bands): from 3 s (50 irreducible k-points) to 5 s (644 irreducible k-points) on 4 vCPUs (AMD EPYC), summing to 14 s.", "Together these used 53 vCPU-minutes."]}}